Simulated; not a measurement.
{"formula": "CuGa3As2Te2", "space_group": "P-4m2", "property": "quasiparticle band gap", "method": {"name": "G₀W₀ from r²SCAN with the DFT code's correction for the incomplete basis, without phonons or spin–orbit coupling, but for the values that name the coupling", "program": "The DFT code, with the basis correction from", "known_error": "In our tests on 40 compounds of Cu, G₀W₀ from r²SCAN with the basis correction and the self-energy's diagonal alone missed 26 measured band gaps by 0.3 eV on average (by 14% in the median) and by 0.8 at worst, and was too wide in 6 and too narrow in 20. It lay from 0.19 eV below to 0.78 eV above the 14 measured optical gaps, which excitons can lower, and differed from them by 7% in the median. Spin–orbit coupling was included in those tests."}, "notes": ["For the gap with spin–orbit coupling, each band edge is moved as the coupling moves it in r²SCAN."], "values": {"band_gap_eV": 0.98, "gap_type": "direct", "valence_top_at": "Γ", "conduction_bottom_at": "Γ", "least_direct_gap_eV": 0.98, "numerical_error_eV": 0.25, "quasiparticle_weight_at_valence_top": 0.72, "quasiparticle_weight_at_conduction_bottom": 0.75, "gap_between_the_same_states_in_r²SCAN_eV": 0.42, "gap_between_the_same_states_with_bare_exchange_eV": 6.9, "band_gap_with_spin_orbit_eV": 0.86, "least_direct_gap_with_spin_orbit_eV": 0.86}, "structure": {"cell": {"a": 4.098, "c": 11.733}, "sites": [["Cu", "1a", 0, 0, 0], ["Ga", "1d", 0, 0, 0.5], ["Ga", "2f", 0.5, 0.5, 0.2653], ["As", "2g", 0, 0.5, 0.3822], ["Te", "2g", 0, 0.5, 0.8742]], "relaxed_in": "r²SCAN+rVV10", "starting_structure": "a calculated one, made by putting other elements into a structure from the Materials Project or the Crystallography Open Database and relaxing it with the learned potential PET-OMat"}, "ground_state": {"method": "r²SCAN+rVV10", "program": "dft", "energy_above_hull_meV_per_atom": 16, "band_gap_eV": 0.4, "band_gap_with_spin_orbit_eV": 0.28, "magnetic_order": "none"}, "notes_on_the_results": {"notes": ["G₀W₀ starts from r²SCAN without rVV10, whose gap on this structure is 0.42 eV.", "On 72 k-points, with the screening and the empty bands cut off at 100 eV, G₀W₀'s gap is an unconverged 0.80 eV between the final edge states. Extrapolating the mesh, from 36 and 72 points, changes that by +0.06 eV. The DFT code's own correction for the incomplete basis, taken from two further runs on that finer mesh, one without it and one with it and with the program's own choice of bands and screening cutoff, changes it by +0.12 eV. The numerical error is about ±0.25 eV, mostly from the basis. The basis's share of that error isn't measured for this crystal, but is taken as 40% of the correction, and at least 0.25 eV.", "The compact d levels of Cu converge very slowly with the basis in GW, so where they form a band edge, the gap rests on the DFT code's correction for that basis, and may be off by a few tenths of an eV.", "With the coupling, r²SCAN's least direct gap is 0.29 eV. Its bands are taken not to be inverted, since the states on the gap's two sides don't exchange their weights on the elements.", "As is usual, this G₀W₀ takes only the self-energy's diagonal, and linearises the quasiparticle equation. The weights Z are from the runs without the basis correction.", "The DFT code gives the quasiparticle levels and their correction for the basis, and our own scripts extrapolate them in k-points and interpolate them onto a denser mesh of k-points."]}, "run_times": {"this_property": ["G₀W₀@r²SCAN quasiparticle energies with their ground state (8 atoms, 36 k-points, 507 bands, 100 eV screening cutoff): 44 s on 4 vCPUs (AMD EPYC).", "G₀W₀@r²SCAN quasiparticle energies with their ground state (8 atoms, 72 k-points, 507 bands, 100 eV screening cutoff): 30 s on 16 vCPUs (AMD EPYC).", "r²SCAN+rVV10 single point with band energies (8 atoms, 128 k-points, bands at 15 k-points): 12 s on 4 vCPUs (AMD EPYC).", "G₀W₀@r²SCAN quasiparticle energies without the basis correction, with their ground state (8 atoms, 72 k-points, 507 bands, 100 eV screening cutoff): 2.1 min on 4 vCPUs (Intel Xeon).", "G₀W₀@r²SCAN quasiparticle energies with the basis correction, with their ground state (8 atoms, 72 k-points, 326 bands, 100 eV screening cutoff): 85 s on 4 vCPUs (Intel Xeon).", "r²SCAN single point, 2 runs (8 atoms): 11 s (50 k-points) and 14 s (196 k-points) on 4 vCPUs (AMD EPYC).", "r²SCAN single point with band energies, 2 runs (8 atoms, 128 k-points): 13 s (bands at 10 k-points) and 30 s (bands at 85 k-points) on 4 vCPUs (AMD EPYC).", "r²SCAN+SOC single point with band energies, 2 runs (8 atoms, 100 k-points): 13 s (with a search for the band edges over many further k-points) and 14 s (bands at 9 k-points) on 16 vCPUs (AMD EPYC).", "r²SCAN single point with band energies (8 atoms, 100 k-points, bands at 9 k-points): 12 s on 4 vCPUs (AMD EPYC).", "Together these used 38 vCPU-minutes."]}}